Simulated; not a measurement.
{"material": "amorphous SiO₂/largely crystalline HfO₂ with an oxide layer of 75% V and 25% Nb", "family": "dipole layers between amorphous silica and largely crystalline hafnia", "design": {"dopant": "V", "codopant": "Nb", "share": 25}, "added_cations_1e14_per_cm2": {"Nb": 1.81, "V": 5.44}, "method": "Learned potentials made this structure. NEP89 quenched the two films, and PET-MAD relaxed them, and then, with every mass set to 25 u, melted the middle of the stack at 5000 K, held it at 3200 K for 4.5 ps, cooled it to 1400 K in 9 ps and then to 100 K, and relaxed it. r²SCAN in our DFT code at 500 eV (PAW, Γ point, dipole correction) then relaxed it for up to 12 steps, towards 0.12 eV/Å. Atoms tagged 0 stayed where the potentials put them, and those tagged 2 moved as one body. The undoped stacks' and crystalline oxides' values were calculated beforehand in our DFT code, with the same PAW files. A threshold shift is the vacuum step of a blank, which is the same stack with a layer of HfO₂, less this stack's.", "check_against_measurements": {"summary": "This method missed its check against measured shifts twice. At first, against the stack with no layer, only three of La, Al, Y, Mg and Sc had the right sign, where four were asked. The blank was brought in after that, and Ti, Ta, Sr and three lanthanides were tried, the last with Y standing in for them in the melt. Differences between layers were then 0.32 V off (root mean square), where 0.25 was allowed and predicting no change gives 0.44. Against the blank, ten of the 11 shifts were too negative, and two of the three measured as positive weren't reproduced. The most negative shift was about twice the largest reported for it, and for the four new elements with negative measured shifts, differences were no better than predicting none. So the check supports a large change's direction, and not its size. Most measured doses are unknown, and two values are inferred from abstracts. The other elements, and the gap, thickness and energy, are unchecked.", "properties": {"threshold shift": {"bar": "missed, with differences between layers 0.32 V off, where 0.25 was allowed and predicting no change gives 0.44, and two of three measured positive shifts not reproduced", "least_change_taken_as_resolved": "0.75 V"}}}, "limits": "There is no silicon channel, gate metal or fixed charge, and the layer was put at the interface by hand. The potentials have no explicit long-range electrostatics. PET-MAD's energies favour large dipoles more than r²SCAN's do, so it probably exaggerates differences between layers. The slab's free faces can set its gap. The melt's height is fixed by an assumed volume for each oxide, which the added thickness mostly repeats.", "zero_of_the_shifts": "The blank only adds HfO₂ to HfO₂, which should shift nothing, yet its vacuum step lies 0.26 ± 0.05 V from that of the stack with no layer, for an unknown cause. So the zero of these shifts is unsure by about that much, and those from the blank were mostly more negative than the measured ones.", "cells": 125, "threshold_shift_V": {"mean": -0.271, "standard_error": 0.072}, "added_thickness_angstrom": {"mean": 3.616, "standard_error": 0.027}, "slab_gap_r2SCAN_plus_HSE06_opening_eV": {"mean": 3.106, "standard_error": 0.045}, "energy_per_cation_from_crystalline_oxide_eV": {"mean": -0.17, "standard_error": 0.032}, "single_cells_shifts_V": [0.54, -0.69, 0.06, -0.96, -0.83, 1.06, -1.28, -0.31, 0.24, -2.49, -0.66, -1.61, -0.28, 0.53, 0.9, 0.47, -0.57, -1.35, -0.52, 0.48, -1.03, -0.66, 0.46, 0.43, -0.28, 1.08, -0.3, -0.15, -0.54, -0.1, -0.29, 0.49, -0.3, 1.2, -0.84, -0.4, 0.1, -1.46, -0.63, 0.08, 0.33, 0.14, -2.76, 0.11, -0.41, 0.77, 0.5, -1.45, -0.11, -0.4, -0.93, 0.75, 0.35, 0.48, -0.94, -0.14, -1.21, 1.64, -1.35, -0.53, -0.96, 0.78, 0.24, 0.08, -1.37, 2.31, -0.57, -0.43, -0.12, -1.59, -0.33, 0.48, -0.31, -0.03, -0.61, -0.84, -2.14, -0.7, -0.59, -0.85, 0.64, -1.27, -0.15, -0.14, -0.74, -0.79, 0.34, -0.32, -0.89, -1.57, 0.58, 0.37, -0.02, 0.92, -1.63, 0.32, -0.12, -0.14, -0.92, -0.71, -0.73, -0.84, 1.0, -0.36, 0.06, -1.19, 0.15, 0.18, 0.17, -1.38, -0.42, -0.61, 0.94, 0.41, 0.1, 0.23, 0.24, -0.51, -1.18, -0.52, 0.23, -0.57, 0.24, 0.53, -0.66], "report": "Means over 125 cells, each ± its standard error. Learned potentials melted, quenched and relaxed them, and r²SCAN relaxed their middles further.\nLeft out: 3 because the gap was under 0.2 eV.\nThreshold shift from the blank: −0.27 ± 0.07 V. Single cells scatter by 0.81 V, with quartiles of −0.74, −0.30 and +0.24 V.\nThat is a dipole of −0.10 ± 0.03 D for each added cation, counted positive where the hafnia's side is positive.\nFrom the stack with no layer, the shift would be −0.01 ± 0.07 V. The check against measurements didn't settle which zero is better.\nFormal ionic charges on the same atoms, with no electronic screening, would give −1.43 ± 0.41 V from the blank.\nIn 4 of the cells, HSE06 at fixed atoms moves the shift by −0.03 ± 0.01 V. That isn't included.\nNo measured shift was compared for Nb.\nNo measured shift was compared for V.\nNb: effective coordination number 4.6, with Nb–O bonds of 1.92 Å. Of its oxygens, 19% also bind Si and 51% Hf. Its depths have a standard deviation of 1.9 Å.\nV: effective coordination number 3.8, with V–O bonds of 1.72 Å. Of its oxygens, 17% also bind Si and 52% Hf. Its depths have a standard deviation of 1.9 Å.\nAgainst the stack with no layer, Si–O–Si bridges change by +0.5 ± 0.2 a cell, and oxygens on just one Si by −1.0 ± 0.4. Against the blank, whose HfO₂ itself opens about two bridges, they change by +2.5 ± 0.2 and −5.0 ± 0.3.\nThickness added to the stack with no layer: +3.62 ± 0.03 Å. The melt was held 3.34 Å taller, by an assumed 46.1 Å³ for each added cation with its oxygen, so this thickness mostly repeats an input.\nGap of the whole slab: 3.11 ± 0.05 eV, against 5.09 in the blank. It is r²SCAN's mean of 1.96 eV, plus the 1.15 eV that HSE06 adds in 4 of the cells.\nIn r²SCAN the highest filled state lies 95% on O, with 47% in the two unmelted outer layers. In r²SCAN the lowest empty state lies 71% on V, 25% on O, with 0% in the two unmelted outer layers. A state's shares are as our DFT code divides it among the atoms, and another division would give other shares.\nEnergy to take in a cation from Nb₂O₅ (space group 15, relaxed in r²SCAN in VASP) and V₂O₅ (space group 59, relaxed in r²SCAN in VASP): −0.17 ± 0.03 eV. It includes what the fast quench leaves in the glass.\nr²SCAN's root mean square force on the melted atoms was 0.19 eV/Å before it relaxed them. The largest force left in a cell has a median of 0.10 eV/Å, and is at most 5.28.", "run_times": ["melt and quench of 2 cells with the learned potential PET-MAD, 64 runs (172 atoms): 3,737 to 7,446 s each on 4 vCPUs (AMD EPYC, Intel Xeon).", "r²SCAN relaxation in our DFT code, 128 runs (172 atoms): 113 to 1,363 s each on 16 vCPUs (AMD EPYC, Intel Xeon).", "HSE06 single point in our DFT code, 4 runs (172 atoms): 660 to 1,230 s each on 16 vCPUs (AMD EPYC, Intel Xeon)."]}